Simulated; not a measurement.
{"material": "monolayer PbI₂ on Pd(111)", "family": "contacts to monolayer semiconductors", "design": {"channel": "PbI2", "contact": "Pd", "face": null}, "system": "monolayer PbI₂ on Pd(111)", "channel": "PbI₂", "contact": "Pd", "contact_structure": "fcc", "contact_face": "(111)", "method": "One unstrained sheet on a slab of the contact, relaxed in r²SCAN+rVV10 by our DFT code, with 0.1 eV of Gaussian smearing, from a structure that the learned potential PET-MAD had chosen and relaxed. The Fermi level and the electrostatic potential are from r²SCAN+rVV10 single points in our DFT code. The work of separation is from r²SCAN+rVV10 single points on the whole and its two parts, in our DFT code. The free sheet's HSE06 band edges, from our DFT code, with spin–orbit shifts from HSE06 runs with and without the coupling in our DFT code, are placed by the electrostatic potential at the sheet's innermost atoms. The values are the cells' weighted mean. The check against measurements used spin–orbit shifts from r²SCAN+rVV10 in VASP, and wasn't repeated with the shifts that are used here.", "check_against_measurements": {"summary": "Against published spectra of 18 monolayers on clean conductors (such as those of Bruix et al.), hole barriers were 0.20 eV off (root mean square, and 0.64 at worst), and the change from one channel to another 0.13 eV off, while three monolayer transistors' electron barriers (Xing et al. and Liu et al.) were 0.16 to 0.63 eV under the calculated ones. The change from one contact to another is much less sure: in those spectra it was 0.23 eV off, no better than predicting no change (0.20), and in devices, mostly of thicker flakes that were calculated as one sheet, it was 0.34 eV off against 0.42, a gain that rests on one laboratory's series, with only 5 of 14 large calculated changes measured at half their size or more. One more measured contact gave no result, as its relaxation didn't settle. A later comparison, with one spectrum each of MoSSe, WSSe, PtTe₂, phosphorene, arsenene and PbI₂ (such as that of Sakano et al.), was worse: their hole barriers were 0.38 eV off (0.73 for phosphorene), and a change of channel 0.41 eV, against 0.73 for predicting none. Beyond those, only the dichalcogenides of Mo and W, PtSe₂, InSe and GaSe were compared. The other properties, the metallic compounds and most of the other contacts weren't.", "properties": {"electron barrier": {"bar": "missed, with an error of 0.23 eV in a change of contact in spectra, against 0.20 for predicting no change, though it met the bar in devices and, over all the spectra, for a change of channel", "least_change_taken_as_resolved": "0.45 eV"}, "hole barrier": {"bar": "missed, with an error of 0.23 eV in a change of contact in spectra, against 0.20 for predicting no change, though it met the bar in devices and, over all the spectra, for a change of channel", "least_change_taken_as_resolved": "0.45 eV"}}, "failed": {"a barrier's change between two contacts, against spectra": "an error in a change of 0.23 eV, against a bar of 0.40 and 0.20 for predicting no change, though it beat that against devices"}}, "limits": "This is an ideal, clean and static contact to an undoped sheet, unlike a metal that is evaporated straight onto one. The free sheet's edges are moved rigidly, which leaves out the contact's screening of the gap and the mixing of their states. Barriers read from transistors can be far lower. Only pure Fe, Co and Ni have spin, and no charge density wave is looked for, though a contact's free top layer can relax into one. The sheet can shift one thin slab's work function by up to about 0.3 eV.", "caution": "Some of these results are doubtful; see the notes after them.", "definitions": "The electron barrier is the sheet's conduction edge less the Fermi level, and the hole barrier the Fermi level less its valence edge. The spacing is between the two facing planes of atoms. The work of separation parts the two without letting either relax.", "free_sheet": {"structure": "1T", "lattice_A": [4.556, 4.556], "ionisation_energy_eV": 6.732, "electron_affinity_eV": 4.278}, "values": {"electron_barrier_eV": 0.67, "hole_barrier_eV": 1.784, "work_function_of_slab_underside_eV": 5.319, "vacuum_level_change_on_adding_sheet_eV": -0.524, "rigid_work_of_separation_J_per_m2": 1.182, "spacing_between_outer_planes_A": 2.442}, "cells": [{"contact_thickness": "4 planes", "contact_strains": [0.0055, 0.0055], "area_A2": 125.82, "weight": 0.5, "values": {"electron_barrier_eV": 0.698, "hole_barrier_eV": 1.756, "work_function_of_slab_underside_eV": 5.339, "vacuum_level_change_on_adding_sheet_eV": -0.51, "rigid_work_of_separation_J_per_m2": 1.164, "spacing_between_outer_planes_A": 2.453}, "largest_force_eV_per_A": 0.015, "structure_from_learned_potential": {"cell_A": [[-2.278, 11.836, 0.0], [-9.111, -7.891, 0.0], [0.0, 0.0, 27.308]], "symbols": ["I", "Pb", "I", "I", "Pb", "I", "I", "Pb", "I", "I", "Pb", "I", "I", "Pb", "I", "I", "Pb", "I", "I", "Pb", "I", "Pd", "Pd", "Pd", "Pd", "Pd", "Pd", "Pd", "Pd", "Pd", "Pd", "Pd", "Pd", "Pd", "Pd", "Pd", "Pd", "Pd", "Pd", "Pd", "Pd", "Pd", "Pd", "Pd", "Pd", "Pd", "Pd", "Pd", "Pd", "Pd", "Pd", "Pd", "Pd", "Pd", "Pd", "Pd", "Pd", "Pd", "Pd", "Pd", "Pd", "Pd", "Pd", "Pd", "Pd", "Pd", "Pd", "Pd", "Pd", "Pd", "Pd", "Pd", "Pd", "Pd", "Pd", "Pd", "Pd", "Pd", "Pd", "Pd", "Pd", "Pd", "Pd", "Pd", "Pd", "Pd", "Pd", "Pd", "Pd", "Pd", "Pd", "Pd", "Pd", "Pd", "Pd", "Pd", "Pd"], "positions_A": [[-18.916, -0.311, 19.605], [-18.514, 2.567, 16.029], [-15.959, 0.525, 16.017], [-21.076, 3.598, 19.978], [-21.334, 6.266, 18.519], [-19.183, 5.858, 16.095], [-16.975, 3.425, 19.592], [-16.702, 6.191, 18.2], [-14.517, 4.776, 16.107], [-18.871, 7.554, 20.154], [-19.048, 9.948, 17.993], [-16.38, 8.829, 16.17], [-12.282, 3.61, 20.308], [-12.248, 6.219, 18.321], [-10.242, 4.979, 16.083], [-14.512, 7.486, 20.217], [-14.371, 10.19, 18.447], [-12.386, 8.746, 16.395], [-16.948, 11.415, 20.0], [-16.693, 14.112, 18.301], [-14.225, 12.741, 16.44], [-8.512, -5.181, 13.771], [-5.896, -4.376, 13.761], [-7.925, -2.511, 13.722], [-9.944, -0.629, 13.754], [-5.289, -1.643, 13.801], [-7.318, 0.208, 13.769], [-9.36, 2.062, 13.747], [-2.644, -0.839, 13.761], [-4.678, 1.037, 13.776], [-6.694, 2.91, 13.743], [-8.726, 4.771, 13.757], [-0.017, -0.026, 13.754], [-2.022, 1.873, 13.755], [-4.057, 3.738, 13.765], [-6.109, 5.621, 13.756], [-1.436, 4.577, 13.77], [-3.452, 6.438, 13.75], [-5.468, 8.303, 13.72], [-2.859, 9.127, 13.758], [-0.48, 1.523, 11.492], [-6.954, -5.537, 11.492], [-8.992, -3.668, 11.492], [-1.918, 6.091, 11.492], [-6.354, -2.838, 11.492], [-8.392, -0.969, 11.492], [-10.43, 0.9, 11.492], [-3.716, -2.007, 11.492], [-5.755, -0.138, 11.492], [-7.793, 1.73, 11.492], [-9.831, 3.599, 11.492], [-3.357, 10.659, 11.492], [-3.117, 0.692, 11.492], [-5.155, 2.561, 11.492], [-7.193, 4.43, 11.492], [-2.518, 3.392, 11.492], [-4.556, 5.26, 11.492], [-6.594, 7.129, 11.492], [-3.956, 7.96, 11.492], [-1.558, 0.346, 9.259], [-8.033, -6.714, 9.259], [-0.959, 3.046, 9.259], [-2.997, 4.914, 9.259], [-7.433, -4.015, 9.259], [-9.471, -2.146, 9.259], [-2.398, 7.614, 9.259], [-4.796, -3.184, 9.259], [-6.834, -1.315, 9.259], [-8.872, 0.554, 9.259], [-10.91, 2.423, 9.259], [-4.436, 9.483, 9.259], [-4.196, -0.484, 9.259], [-6.234, 1.384, 9.259], [-8.272, 3.253, 9.259], [-3.597, 2.215, 9.259], [-5.635, 4.084, 9.259], [-7.673, 5.953, 9.259], [-5.035, 6.783, 9.259], [-2.638, -0.831, 7.0], [0.0, 0.0, 7.0], [-2.038, 1.869, 7.0], [-4.076, 3.738, 7.0], [-8.512, -5.191, 7.0], [-1.439, 4.568, 7.0], [-3.477, 6.437, 7.0], [-5.874, -4.361, 7.0], [-7.913, -2.492, 7.0], [-9.951, -0.623, 7.0], [-2.877, 9.137, 7.0], [-5.515, 8.306, 7.0], [-5.275, -1.661, 7.0], [-7.313, 0.208, 7.0], [-9.351, 2.076, 7.0], [-4.676, 1.038, 7.0], [-6.714, 2.907, 7.0], [-8.752, 4.776, 7.0], [-6.114, 5.607, 7.0]]}, "structure_after_dft": {"cell_A": [[-2.278, 11.836, 0.0], [-9.111, -7.891, 0.0], [0.0, 0.0, 27.308]], "symbols": ["I", "Pb", "I", "I", "Pb", "I", "I", "Pb", "I", "I", "Pb", "I", "I", "Pb", "I", "I", "Pb", "I", "I", "Pb", "I", "Pd", "Pd", "Pd", "Pd", "Pd", "Pd", "Pd", "Pd", "Pd", "Pd", "Pd", "Pd", "Pd", "Pd", "Pd", "Pd", "Pd", "Pd", "Pd", "Pd", "Pd", "Pd", "Pd", "Pd", "Pd", "Pd", "Pd", "Pd", "Pd", "Pd", "Pd", "Pd", "Pd", "Pd", "Pd", "Pd", "Pd", "Pd", "Pd", "Pd", "Pd", "Pd", "Pd", "Pd", "Pd", "Pd", "Pd", "Pd", "Pd", "Pd", "Pd", "Pd", "Pd", "Pd", "Pd", "Pd", "Pd", "Pd", "Pd", "Pd", "Pd", "Pd", "Pd", "Pd", "Pd", "Pd", "Pd", "Pd", "Pd", "Pd", "Pd", "Pd", "Pd", "Pd", "Pd", "Pd"], "positions_A": [[-18.935, -0.396, 19.639], [-18.555, 2.629, 15.982], [-16.064, 0.491, 16.042], [-21.076, 3.671, 19.903], [-21.354, 6.349, 18.472], [-19.142, 5.936, 16.17], [-16.929, 3.45, 19.689], [-16.672, 6.216, 18.279], [-14.582, 4.77, 16.152], [-18.877, 7.524, 20.232], [-19.054, 9.882, 18.012], [-16.381, 8.823, 16.194], [-12.358, 3.596, 20.296], [-12.275, 6.226, 18.288], [-10.255, 5.055, 16.059], [-14.454, 7.58, 20.242], [-14.375, 10.239, 18.385], [-12.367, 8.779, 16.381], [-16.993, 11.391, 19.994], [-16.731, 14.1, 18.283], [-14.233, 12.802, 16.397], [-8.518, -5.182, 13.747], [-5.889, -4.391, 13.747], [-7.914, -2.518, 13.711], [-9.943, -0.627, 13.753], [-5.295, -1.635, 13.779], [-7.324, 0.221, 13.735], [-9.355, 2.058, 13.755], [-2.649, -0.847, 13.75], [-4.673, 1.041, 13.762], [-6.69, 2.901, 13.741], [-8.718, 4.756, 13.734], [-0.021, -0.033, 13.742], [-2.024, 1.867, 13.745], [-4.052, 3.736, 13.751], [-6.1, 5.612, 13.753], [-1.42, 4.573, 13.763], [-3.448, 6.429, 13.735], [-5.469, 8.295, 13.73], [-2.865, 9.122, 13.743], [-0.48, 1.523, 11.486], [-6.954, -5.537, 11.486], [-8.992, -3.668, 11.486], [-1.918, 6.091, 11.486], [-6.354, -2.838, 11.486], [-8.392, -0.969, 11.486], [-10.43, 0.9, 11.486], [-3.716, -2.007, 11.486], [-5.755, -0.138, 11.486], [-7.793, 1.73, 11.486], [-9.831, 3.599, 11.486], [-3.357, 10.659, 11.486], [-3.117, 0.692, 11.486], [-5.155, 2.561, 11.486], [-7.193, 4.43, 11.486], [-2.518, 3.392, 11.486], [-4.556, 5.26, 11.486], [-6.594, 7.129, 11.486], [-3.956, 7.96, 11.486], [-1.558, 0.346, 9.259], [-8.033, -6.714, 9.259], [-0.959, 3.046, 9.259], [-2.997, 4.914, 9.259], [-7.433, -4.015, 9.259], [-9.471, -2.146, 9.259], [-2.398, 7.614, 9.259], [-4.796, -3.184, 9.259], [-6.834, -1.315, 9.259], [-8.872, 0.554, 9.259], [-10.91, 2.423, 9.259], [-4.436, 9.483, 9.259], [-4.196, -0.484, 9.259], [-6.234, 1.384, 9.259], [-8.272, 3.253, 9.259], [-3.597, 2.215, 9.259], [-5.635, 4.084, 9.259], [-7.673, 5.953, 9.259], [-5.035, 6.783, 9.259], [-2.638, -0.831, 7.008], [0.0, 0.0, 7.008], [-2.038, 1.869, 7.008], [-4.076, 3.738, 7.008], [-8.512, -5.191, 7.008], [-1.439, 4.568, 7.008], [-3.477, 6.437, 7.008], [-5.874, -4.361, 7.008], [-7.913, -2.492, 7.008], [-9.951, -0.623, 7.008], [-2.877, 9.137, 7.008], [-5.515, 8.306, 7.008], [-5.275, -1.661, 7.008], [-7.313, 0.208, 7.008], [-9.351, 2.076, 7.008], [-4.676, 1.038, 7.008], [-6.714, 2.907, 7.008], [-8.752, 4.776, 7.008], [-6.114, 5.607, 7.008]]}}, {"contact_thickness": "5 planes", "contact_strains": [0.0055, 0.0055], "area_A2": 125.82, "weight": 0.5, "values": {"electron_barrier_eV": 0.642, "hole_barrier_eV": 1.812, "work_function_of_slab_underside_eV": 5.299, "vacuum_level_change_on_adding_sheet_eV": -0.537, "rigid_work_of_separation_J_per_m2": 1.2, "spacing_between_outer_planes_A": 2.431}, "largest_force_eV_per_A": 0.015, "structure_from_learned_potential": {"cell_A": [[-2.278, 11.836, 0.0], [-9.111, -7.891, 0.0], [0.0, 0.0, 29.543]], "symbols": ["I", "Pb", "I", "I", "Pb", "I", "I", "Pb", "I", "I", "Pb", "I", "I", "Pb", "I", "I", "Pb", "I", "I", "Pb", "I", "Pd", "Pd", "Pd", "Pd", "Pd", "Pd", "Pd", "Pd", "Pd", "Pd", "Pd", "Pd", "Pd", "Pd", "Pd", "Pd", "Pd", "Pd", "Pd", "Pd", "Pd", "Pd", "Pd", "Pd", "Pd", "Pd", "Pd", "Pd", "Pd", "Pd", "Pd", "Pd", "Pd", "Pd", "Pd", "Pd", "Pd", "Pd", "Pd", "Pd", "Pd", "Pd", "Pd", "Pd", "Pd", "Pd", "Pd", "Pd", "Pd", "Pd", "Pd", "Pd", "Pd", "Pd", "Pd", "Pd", "Pd", "Pd", "Pd", "Pd", "Pd", "Pd", "Pd", "Pd", "Pd", "Pd", "Pd", "Pd", "Pd", "Pd", "Pd", "Pd", "Pd", "Pd", "Pd", "Pd", "Pd", "Pd", "Pd", "Pd", "Pd", "Pd", "Pd", "Pd", "Pd", "Pd", "Pd", "Pd", "Pd", "Pd", "Pd", "Pd", "Pd", "Pd", "Pd"], "positions_A": [[-12.876, -0.209, 21.886], [-12.651, 2.545, 20.462], [-10.48, 1.142, 18.376], [-14.838, 3.941, 22.4], [-15.01, 6.316, 20.232], [-12.33, 5.181, 18.435], [-10.435, 3.798, 22.468], [-10.316, 6.522, 20.726], [-8.364, 5.067, 18.64], [-12.892, 7.763, 22.255], [-12.627, 10.454, 20.548], [-10.162, 9.056, 18.697], [-5.768, 3.967, 21.815], [-5.403, 6.747, 18.28], [-2.78, 4.781, 18.249], [-7.897, 7.803, 22.248], [-8.139, 10.462, 20.766], [-5.994, 10.065, 18.341], [-10.478, 11.767, 22.543], [-10.466, 14.372, 20.552], [-8.452, 13.131, 18.318], [-8.489, -5.191, 16.001], [-5.869, -4.367, 16.004], [-7.897, -2.499, 16.009], [-9.958, -0.627, 16.005], [-5.286, -1.677, 15.999], [-7.328, 0.183, 16.003], [-9.331, 2.078, 16.015], [-2.612, -0.824, 15.997], [-4.644, 1.032, 16.009], [-6.71, 2.92, 16.025], [-8.748, 4.784, 16.017], [0.021, 0.004, 16.014], [-2.032, 1.884, 16.008], [-4.095, 3.725, 16.006], [-6.125, 5.589, 15.968], [-1.39, 4.566, 15.968], [-3.495, 6.463, 16.053], [-5.522, 8.313, 16.016], [-2.879, 9.138, 16.025], [-0.48, 1.523, 13.738], [-6.954, -5.537, 13.738], [-8.992, -3.668, 13.738], [-1.918, 6.091, 13.738], [-6.354, -2.838, 13.738], [-8.392, -0.969, 13.738], [-10.43, 0.9, 13.738], [-3.716, -2.007, 13.738], [-5.755, -0.138, 13.738], [-7.793, 1.73, 13.738], [-9.831, 3.599, 13.738], [-3.357, 10.659, 13.738], [-3.117, 0.692, 13.738], [-5.155, 2.561, 13.738], [-7.193, 4.43, 13.738], [-2.518, 3.392, 13.738], [-4.556, 5.26, 13.738], [-6.594, 7.129, 13.738], [-3.956, 7.96, 13.738], [-1.558, 0.346, 11.497], [-8.033, -6.714, 11.497], [-0.959, 3.046, 11.497], [-2.997, 4.914, 11.497], [-7.433, -4.015, 11.497], [-9.471, -2.146, 11.497], [-2.398, 7.614, 11.497], [-4.796, -3.184, 11.497], [-6.834, -1.315, 11.497], [-8.872, 0.554, 11.497], [-10.91, 2.423, 11.497], [-4.436, 9.483, 11.497], [-4.196, -0.484, 11.497], [-6.234, 1.384, 11.497], [-8.272, 3.253, 11.497], [-3.597, 2.215, 11.497], [-5.635, 4.084, 11.497], [-7.673, 5.953, 11.497], [-5.035, 6.783, 11.497], [-2.638, -0.831, 9.261], [0.0, 0.0, 9.261], [-2.038, 1.869, 9.261], [-4.076, 3.738, 9.261], [-8.512, -5.191, 9.261], [-1.439, 4.568, 9.261], [-3.477, 6.437, 9.261], [-5.874, -4.361, 9.261], [-7.913, -2.492, 9.261], [-9.951, -0.623, 9.261], [-2.877, 9.137, 9.261], [-5.515, 8.306, 9.261], [-5.275, -1.661, 9.261], [-7.313, 0.208, 9.261], [-9.351, 2.076, 9.261], [-4.676, 1.038, 9.261], [-6.714, 2.907, 9.261], [-8.752, 4.776, 9.261], [-6.114, 5.607, 9.261], [-3.716, -2.007, 7.0], [-3.357, 10.659, 7.0], [-3.117, 0.692, 7.0], [-5.155, 2.561, 7.0], [-0.48, 1.523, 7.0], [-2.518, 3.392, 7.0], [-4.556, 5.26, 7.0], [-6.954, -5.537, 7.0], [-8.992, -3.668, 7.0], [-1.918, 6.091, 7.0], [-3.956, 7.96, 7.0], [-6.594, 7.129, 7.0], [-6.354, -2.838, 7.0], [-8.392, -0.969, 7.0], [-10.43, 0.9, 7.0], [-5.755, -0.138, 7.0], [-7.793, 1.73, 7.0], [-9.831, 3.599, 7.0], [-7.193, 4.43, 7.0]]}, "structure_after_dft": {"cell_A": [[-2.278, 11.836, 0.0], [-9.111, -7.891, 0.0], [0.0, 0.0, 29.543]], "symbols": ["I", "Pb", "I", "I", "Pb", "I", "I", "Pb", "I", "I", "Pb", "I", "I", "Pb", "I", "I", "Pb", "I", "I", "Pb", "I", "Pd", "Pd", "Pd", "Pd", "Pd", "Pd", "Pd", "Pd", "Pd", "Pd", "Pd", "Pd", "Pd", "Pd", "Pd", "Pd", "Pd", "Pd", "Pd", "Pd", "Pd", "Pd", "Pd", "Pd", "Pd", "Pd", "Pd", "Pd", "Pd", "Pd", "Pd", "Pd", "Pd", "Pd", "Pd", "Pd", "Pd", "Pd", "Pd", "Pd", "Pd", "Pd", "Pd", "Pd", "Pd", "Pd", "Pd", "Pd", "Pd", "Pd", "Pd", "Pd", "Pd", "Pd", "Pd", "Pd", "Pd", "Pd", "Pd", "Pd", "Pd", "Pd", "Pd", "Pd", "Pd", "Pd", "Pd", "Pd", "Pd", "Pd", "Pd", "Pd", "Pd", "Pd", "Pd", "Pd", "Pd", "Pd", "Pd", "Pd", "Pd", "Pd", "Pd", "Pd", "Pd", "Pd", "Pd", "Pd", "Pd", "Pd", "Pd", "Pd", "Pd", "Pd", "Pd"], "positions_A": [[-12.868, -0.22, 21.912], [-12.605, 2.539, 20.494], [-10.516, 1.08, 18.364], [-14.806, 3.85, 22.446], [-14.989, 6.211, 20.222], [-12.312, 5.141, 18.406], [-10.388, 3.905, 22.463], [-10.322, 6.565, 20.617], [-8.324, 5.098, 18.605], [-12.932, 7.721, 22.225], [-12.671, 10.423, 20.515], [-10.172, 9.128, 18.627], [-5.762, 3.831, 21.847], [-5.401, 6.806, 18.222], [-2.876, 4.708, 18.269], [-7.906, 7.882, 22.127], [-8.17, 10.566, 20.696], [-5.964, 10.129, 18.392], [-10.561, 11.762, 22.521], [-10.487, 14.382, 20.509], [-8.463, 13.2, 18.288], [-8.486, -5.196, 15.981], [-5.868, -4.362, 16.003], [-7.899, -2.505, 15.986], [-9.963, -0.634, 15.994], [-5.282, -1.676, 16.002], [-7.334, 0.18, 15.985], [-9.338, 2.077, 15.989], [-2.62, -0.834, 15.985], [-4.648, 1.023, 15.979], [-6.72, 2.919, 15.991], [-8.735, 4.783, 16.003], [0.017, 0.003, 15.995], [-2.029, 1.88, 15.987], [-4.092, 3.714, 15.994], [-6.115, 5.582, 15.956], [-1.396, 4.562, 15.971], [-3.497, 6.469, 16.031], [-5.529, 8.324, 15.975], [-2.877, 9.144, 16.005], [-0.48, 1.523, 13.73], [-6.954, -5.537, 13.73], [-8.992, -3.668, 13.73], [-1.918, 6.091, 13.73], [-6.354, -2.838, 13.73], [-8.392, -0.969, 13.73], [-10.43, 0.9, 13.73], [-3.716, -2.007, 13.73], [-5.755, -0.138, 13.73], [-7.793, 1.73, 13.73], [-9.831, 3.599, 13.73], [-3.357, 10.659, 13.73], [-3.117, 0.692, 13.73], [-5.155, 2.561, 13.73], [-7.193, 4.43, 13.73], [-2.518, 3.392, 13.73], [-4.556, 5.26, 13.73], [-6.594, 7.129, 13.73], [-3.956, 7.96, 13.73], [-1.558, 0.346, 11.5], [-8.033, -6.714, 11.5], [-0.959, 3.046, 11.5], [-2.997, 4.914, 11.5], [-7.433, -4.015, 11.5], [-9.471, -2.146, 11.5], [-2.398, 7.614, 11.5], [-4.796, -3.184, 11.5], [-6.834, -1.315, 11.5], [-8.872, 0.554, 11.5], [-10.91, 2.423, 11.5], [-4.436, 9.483, 11.5], [-4.196, -0.484, 11.5], [-6.234, 1.384, 11.5], [-8.272, 3.253, 11.5], [-3.597, 2.215, 11.5], [-5.635, 4.084, 11.5], [-7.673, 5.953, 11.5], [-5.035, 6.783, 11.5], [-2.638, -0.831, 9.273], [0.0, 0.0, 9.273], [-2.038, 1.869, 9.273], [-4.076, 3.738, 9.273], [-8.512, -5.191, 9.273], [-1.439, 4.568, 9.273], [-3.477, 6.437, 9.273], [-5.874, -4.361, 9.273], [-7.913, -2.492, 9.273], [-9.951, -0.623, 9.273], [-2.877, 9.137, 9.273], [-5.515, 8.306, 9.273], [-5.275, -1.661, 9.273], [-7.313, 0.208, 9.273], [-9.351, 2.076, 9.273], [-4.676, 1.038, 9.273], [-6.714, 2.907, 9.273], [-8.752, 4.776, 9.273], [-6.114, 5.607, 9.273], [-3.716, -2.007, 7.025], [-3.357, 10.659, 7.025], [-3.117, 0.692, 7.025], [-5.155, 2.561, 7.025], [-0.48, 1.523, 7.025], [-2.518, 3.392, 7.025], [-4.556, 5.26, 7.025], [-6.954, -5.537, 7.025], [-8.992, -3.668, 7.025], [-1.918, 6.091, 7.025], [-3.956, 7.96, 7.025], [-6.594, 7.129, 7.025], [-6.354, -2.838, 7.025], [-8.392, -0.969, 7.025], [-10.43, 0.9, 7.025], [-5.755, -0.138, 7.025], [-7.793, 1.73, 7.025], [-9.831, 3.599, 7.025], [-7.193, 4.43, 7.025]]}}], "notes_on_the_results": {"notes": ["a bond in the sheet has changed by over 10%, so the barriers only say where the free sheet's edges would lie"]}, "run_times": ["starting structure from the learned potential PET-MAD, 2 runs (97 to 116 atoms): 130 to 144 s each on 16 vCPUs (AMD EPYC).", "r²SCAN+rVV10 relaxation in our DFT code, 2 runs (97 to 116 atoms): 354 to 1,093 s each on 60 vCPUs (AMD EPYC, Intel Xeon).", "r²SCAN+rVV10 single point in our DFT code, 2 runs (97 to 116 atoms): 171 to 366 s each on 60 vCPUs (AMD EPYC, Intel Xeon).", "r²SCAN+rVV10 single points on the whole and its two parts in our DFT code, 2 runs (97 to 116 atoms): 186 to 211 s each on 60 vCPUs (AMD EPYC).", "HSE06 run on the free sheet of PbI₂ for its spin–orbit shifts, without the coupling, started from r²SCAN, in our DFT code (3 atoms): 760 s on 16 vCPUs (Intel Xeon).", "HSE06 run on the free sheet of PbI₂ for its spin–orbit shifts, with the coupling, started from r²SCAN, in our DFT code (3 atoms): 3,174 s on 16 vCPUs (Intel Xeon)."]}